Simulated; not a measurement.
{"series": "Guests as interstitials at the Σ5 (310)[001] symmetric tilt boundary of TiN (rock salt)", "what_changes": "the guest", "about": "These values are gathered from the members' own records, and the series may have further members that aren't given here. A pair of members is compared in the methods that have both. The methods disagree on it if two put it in opposite orders, each by more than any stated margin, and it's otherwise too close to tell if one is within that margin. Signs are counted likewise. A percentage is null where the mean size is within the margin. Agreement between methods doesn't show that they're right.", "quantities": [{"quantity": "segregation energy, in eV: the guest's lowest form at the boundary less its lowest in the bulk, so negative where it's bound", "methods_and_checks": [{"for": ["H as an interstitial", "O as an interstitial", "F as an interstitial"], "about": "r²SCAN relaxations, from a learned potential's search, with the other methods as single points on those structures, scaled to their own lattices. They're at 0 K, with one guest in a small periodic cell. A guest is kept to its named sort of site, in the bulk too, though it may prefer another. In our tests on 6 cases in conducting compounds, twice the area moved the lowest segregation energy by 0.03 eV on average (3% of the mean size, and at most 0.05 eV), and the change in the work of separation by 0.02 eV on average (2% of the mean size, and at most 0.03 eV). Harder searches on other potentials found a form over 0.05 eV lower, in the bulk or at the boundary, in 1 of 20 random cases, and on the faces in 1 of 20. The wider cells were of NiAl, RuAl and TiN, the searches were in those, ZrN and TaN, and neither had a silicide or an antisite. An added guest in a conducting compound has many forms. Too few measurements could be compared to pass or fail our segregation energies in conducting compounds. Against the only one, a loosely measured free energy in NiAl, r²SCAN bound the guest too strongly, by 438% of the measured size."}, {"for": ["Al as an interstitial", "Cu as an interstitial"], "about": "r²SCAN relaxations, from a learned potential's search, with the other methods as single points on those structures, scaled to their own lattices. They're at 0 K, with one guest in a small periodic cell. A guest is kept to its named sort of site, in the bulk too, though it may prefer another. In our tests on 6 cases in conducting compounds, twice the area moved the lowest segregation energy by 0.03 eV on average (3% of the mean size, and at most 0.05 eV), and the change in the work of separation by 0.02 eV on average (2% of the mean size, and at most 0.03 eV). Harder searches on other potentials found a form over 0.05 eV lower, in the bulk or at the boundary, in 1 of 20 random cases, and on the faces in 1 of 20. The wider cells were of NiAl, RuAl and TiN, the searches were in those, ZrN and TaN, and neither had a silicide or an antisite. An added guest in a conducting compound has many forms. The perfect crystal's energy, from which a segregation energy counts, is corrected to a cell of 432 sites, by r²SCAN's change there, in every method. Too few measurements could be compared to pass or fail our segregation energies in conducting compounds. Against the only one, a loosely measured free energy in NiAl, r²SCAN bound the guest too strongly, by 438% of the measured size."}], "members": [{"member": "H as an interstitial", "r²SCAN": -2.56, "PBEsol": -2.33, "RPBE": -2.32}, {"member": "O as an interstitial", "r²SCAN": -4.82, "PBEsol": -4.6, "RPBE": -4.42}, {"member": "F as an interstitial", "r²SCAN": -5.39, "PBEsol": -5.22, "RPBE": -5.04}, {"member": "Al as an interstitial", "r²SCAN": -6.62, "PBEsol": -6.7, "RPBE": -6.16}, {"member": "Cu as an interstitial", "r²SCAN": -5.65, "PBEsol": -5.84, "RPBE": -5.35}], "agreement": {"margin": 0.05, "all methods": {"on_each_member's_sign": {"agree": 5, "disagree": 0}, "on_each_pair's_order": {"agree": 10, "disagree": 0}}, "PBEsol against r²SCAN": {"on_each_member's_sign": {"agree": 5, "disagree": 0}, "on_each_pair's_order": {"agree": 10, "disagree": 0}, "mean_difference": 0.07, "mean_absolute_difference_as_percent_of_the_mean_size": 3.6, "mean_absolute_difference_in_changes_between_members_as_percent_of_their_mean_size": 12.7}, "RPBE against r²SCAN": {"on_each_member's_sign": {"agree": 5, "disagree": 0}, "on_each_pair's_order": {"agree": 10, "disagree": 0}, "mean_difference": 0.35, "mean_absolute_difference_as_percent_of_the_mean_size": 7.0, "mean_absolute_difference_in_changes_between_members_as_percent_of_their_mean_size": 6.0}}}, {"quantity": "change in the ideal work of separation, in eV for each guest, when the boundary is parted into two free faces, with the guest in its lowest form on or just under either face", "methods_and_checks": ["r²SCAN relaxations, from a learned potential's search, with the other methods as single points on those structures, scaled to their own lattices. They're at 0 K, with one guest in a small periodic cell. A guest is kept to its named sort of site, in the bulk too, though it may prefer another. In our tests on 6 cases in conducting compounds, twice the area moved the lowest segregation energy by 0.03 eV on average (3% of the mean size, and at most 0.05 eV), and the change in the work of separation by 0.02 eV on average (2% of the mean size, and at most 0.03 eV). Harder searches on other potentials found a form over 0.05 eV lower, in the bulk or at the boundary, in 1 of 20 random cases, and on the faces in 1 of 20. The wider cells were of NiAl, RuAl and TiN, the searches were in those, ZrN and TaN, and neither had a silicide or an antisite. An added guest in a conducting compound has many forms. Too few measurements could be compared to pass or fail our changes to cohesion in conducting compounds. r²SCAN had the right sign for 0 of 2 guests that mechanical tests find to strengthen NiAl's boundaries, or for 2 of 2 with the guest left where the cut finds it. No other compound was checked."], "members": [{"member": "H as an interstitial", "r²SCAN": -0.64, "PBEsol": -0.55, "RPBE": -0.59}, {"member": "O as an interstitial", "r²SCAN": -1.63, "PBEsol": -1.64, "RPBE": -1.71}, {"member": "F as an interstitial", "r²SCAN": -2.36, "PBEsol": -2.49, "RPBE": -2.42}, {"member": "Al as an interstitial", "r²SCAN": -1.86, "PBEsol": -1.75, "RPBE": -1.54}, {"member": "Cu as an interstitial", "r²SCAN": -0.88, "PBEsol": -0.76, "RPBE": -0.88}], "agreement": {"margin": 0.05, "all methods": {"on_each_member's_sign": {"agree": 5, "disagree": 0}, "on_each_pair's_order": {"agree": 9, "disagree": 1}}, "PBEsol against r²SCAN": {"on_each_member's_sign": {"agree": 5, "disagree": 0}, "on_each_pair's_order": {"agree": 10, "disagree": 0}, "mean_difference": 0.036, "mean_absolute_difference_as_percent_of_the_mean_size": 6.2, "mean_absolute_difference_in_changes_between_members_as_percent_of_their_mean_size": 14.0}, "RPBE against r²SCAN": {"on_each_member's_sign": {"agree": 5, "disagree": 0}, "on_each_pair's_order": {"agree": 9, "disagree": 1}, "mean_difference": 0.046, "mean_absolute_difference_as_percent_of_the_mean_size": 6.9, "mean_absolute_difference_in_changes_between_members_as_percent_of_their_mean_size": 20.6}}}]}